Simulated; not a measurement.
{"formula": "CeAcPa2O8", "space_group": "I-4m2", "property": "effective masses", "method": {"name": "r²SCAN without spin–orbit coupling or phonons, as the bare bands' conductivity masses, averaged over each edge's carriers at 300 K", "program": "The DFT code and BoltzTraP2 26.3.1"}, "notes": ["A carrier's mass is the harmonic mean over directions.", "The distance to the next band is the least at one k-point, among the states within 0.1 eV of the edge.", "The masses are averaged over magnetic domains.", "A density-of-states mass is that of one band with both spins which would hold as many carriers.", "The moments are held in their order, which a real crystal may have lost at 300 K. Another order, even of nearly the same energy, can halve or double a heavy mass.", "Values are capped at 50 mₑ. A heavier mass is only rough, and the interpolation's noise can make it far too light.", "In reality an actinide's 5f bands are much changed by spin–orbit coupling and by correlation, which are left out, so the figures for any edge that is made of them are only a rough guide.", "Coordinates of k are in the reciprocal axes of the conventional cell.", "The remaining notes are on the crystal's structure and ground state.", "Few compounds of Pa have been made, so a missing competing phase is likelier than usual.", "r²SCAN leaves the 4f electron of trivalent Ce at the Fermi level, which can make an insulator a metal. A partly filled 4f shell has several states in r²SCAN, and a calculation can end in one that is up to 0.1 eV per atom above the lowest.", "Beside the open 4f shell of trivalent Ce, Eu or Yb, the gap in r²SCAN usually opens at the 4f levels, and was 4 to 8 times too narrow in our tests on five oxides.", "r²SCAN can choose the wrong magnetic order, or give one to a crystal that really has none."], "caution": "Some of these results are doubtful; see the notes after them.", "values": {"electron_mass_mₑ": 3.7, "electron_masses_by_direction_mₑ": {"in the ab plane": 3.1, "along c": 6.2}, "electron_density_of_states_mass_mₑ": 9.4, "effective_density_of_conduction_states_at_300_K_per_cm3": 7.2e+20, "conduction_bottom_at": "zone-boundary point k = (0.5, 0, 0.5)", "distance_to_the_next_conduction_band_of_its_spin_eV": 0.05, "distance_to_the_conduction_bottom_of_the_other_spin_eV": 0.02, "hole_mass_mₑ": 18, "hole_masses_by_direction_mₑ": {"in the ab plane": 13, "along c": "over 50"}, "hole_density_of_states_mass_mₑ": 12, "effective_density_of_valence_states_at_300_K_per_cm3": 1e+21, "valence_top_at": "near k = (0.21, 0.21, 1)", "distance_to_the_next_valence_band_of_its_spin_eV": 2.97, "distance_to_the_valence_top_of_the_other_spin_eV": "over 3"}, "structure": {"cell": {"a": 5.593, "c": 10.941}, "sites": [["Ce", "2a", 0, 0, 0], ["Ac", "2c", 0, 0.5, 0.25], ["Pa", "2b", 0, 0, 0.5], ["Pa", "2d", 0, 0.5, 0.75], ["O", "16j", 0.225, 0.2553, 0.6228]], "relaxed_in": "r²SCAN", "starting_structure": "a calculated one from the Alexandria database"}, "ground_state": {"method": "r²SCAN", "program": "dft", "energy_above_hull_meV_per_atom": 48, "magnetic_order": "ferromagnetic"}, "notes_on_the_results": {"notes": ["Holes, whose edge lies at a point near k = (0.21, 0.21, 1): 13.0 mₑ in the ab plane and 60 along c, with a harmonic mean of 17.6. Their density-of-states mass, that of one band with both spins which would hold as many carriers as all their valleys do, is 11.9 mₑ. At the edge's own wavevector, the next band of its spin lies 3.39 eV lower. Among the states within 0.1 eV of the edge, that vertical distance falls to about 2.97 eV. The other spin's edge lies about 3.03 eV lower.", "HSE06 puts the valence top at zone-boundary point k = (0.5, 0.5, 0), so the holes' masses may differ from these.", "The gap of these bands, 0.11 eV, is well under HSE06's, 1.57, so their edges may be other states than the real ones, or have other shapes.", "The conduction band may be cerium's 4f, which r²SCAN misplaces.", "The remaining notes are on the crystal's structure and ground state.", "A distortion to a lower symmetry strains the crystal by up to 0.5% and shifts atoms by up to 0.04 Å, which is averaged out in the structure that is given."], "on_the_method": {"known_error": "We have no test on magnets or on bands as narrow as its electrons' and holes', whose masses depend strongly on the functional, and whose real carriers often hop as small polarons."}}, "run_times": {"this_property": ["r²SCAN single point with band energies, 6 runs (12 atoms, 245 k-points, spin-polarised): from 75 s (bands at 2 k-points) to 3.2 min (bands at 320 k-points) on 16 vCPUs (Intel Xeon), summing to 11 min.", "BoltzTraP2, band interpolation and Boltzmann transport (12 atoms, 12 bands, 551 irreducible k-points): 10 s on 4 vCPUs (AMD EPYC).", "Together these used 3.0 vCPU-hours."]}}